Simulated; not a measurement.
{"material": "amorphous SiO₂/largely crystalline HfO₂ with an oxide layer of 50% Ba and 50% V", "family": "dipole layers between amorphous silica and largely crystalline hafnia", "design": {"dopant": "Ba", "codopant": "V", "share": 50}, "added_cations_1e14_per_cm2": {"Ba": 3.63, "V": 3.63}, "method": "Learned potentials made this structure. NEP89 quenched the two films, and PET-MAD relaxed them, and then, with every mass set to 25 u, melted the middle of the stack at 5000 K, held it at 3200 K for 4.5 ps, cooled it to 1400 K in 9 ps and then to 100 K, and relaxed it. r²SCAN at 500 eV (PAW, Γ point, dipole correction) then relaxed it for up to 12 steps, towards 0.12 eV/Å. Atoms tagged 0 stayed where the potentials put them, and those tagged 2 moved as one body. The undoped stacks' and crystalline oxides' values were calculated beforehand in the DFT code, with the same PAW files. A threshold shift is the vacuum step of a blank, which is the same stack with a layer of HfO₂, less this stack's.", "check_against_measurements": "This method missed its check: for six elements, differences between mean shifts were 0.32 V off, where 0.25 was allowed and predicting no change gives 0.44. That supports a large change's direction, and not its size. The other quantities are unchecked. No measured shift was compared for Ba. No measured shift was compared for V.", "limits": "There is no silicon channel, gate metal or fixed charge, and the layer was put at the interface by hand. The potentials have no explicit long-range electrostatics. PET-MAD's energies favour large dipoles more than r²SCAN's do, so it probably exaggerates differences between layers. The slab's free faces can set its gap. The melt's height is fixed by an assumed volume for each oxide, which the added thickness mostly repeats.", "note": "This is one small glass. Its step scatters from glass to glass by 0.6 to 1.2 V, depending on the layer, so only the mean of many is a prediction. A state's shares are as the DFT code divides it among the atoms, and another division would give other shares.", "zero_of_the_shifts": "The blank only adds HfO₂ to HfO₂, which should shift nothing, yet its vacuum step lies 0.26 ± 0.05 V from that of the stack with no layer, for an unknown cause. So the zero of these shifts is unsure by about that much, and those from the blank were mostly more negative than the measured ones.", "threshold_shift_of_all_cells_V": {"mean": -0.621, "standard_error": 0.083, "cells": 127, "mean_from_the_stack_with_no_layer": -0.362}, "r2SCAN": {"vacuum_step_hafnia_less_silica_eV": -1.412, "slab_gap_eV": 2.477, "highest_filled_state_shares": {"O": 0.94, "Si": 0.0, "Hf": 0.05, "Ba": 0.0, "V": 0.0}, "lowest_empty_state_shares": {"O": 0.27, "Si": 0.0, "Hf": 0.01, "Ba": 0.01, "V": 0.71}, "threshold_shift_V": 0.03, "largest_force_left_eV_per_angstrom": 0.115, "dopants": {"Ba": {"effective_coordination_number": 6.35, "oxygen_bond_angstrom": 2.761, "share_of_its_oxygens_on_Si": 0.24, "share_of_its_oxygens_on_Hf": 0.68}, "V": {"effective_coordination_number": 3.84, "oxygen_bond_angstrom": 1.706, "share_of_its_oxygens_on_Si": 0.2, "share_of_its_oxygens_on_Hf": 0.4}}, "Si_O_Si_bridges": 45, "oxygens_on_one_Si": 7, "O_O_bonds": 0}, "structure_from_the_learned_potentials": {"cell_angstrom": [10.5, 10.5, 30.0], "elements": "O O O O O O O O Si O Si O O O Si O Si O O Si O Si O O Si Si Si O O O Si O O O Si O Si O O O Si O O O O O O O O Si Si Si Si O Si O O O O Si O O Si O Si O Si O O O Si Si Hf O O Hf Hf O O O O Hf O O O O O Hf O Hf O O O O Hf O O Hf O Hf O Hf O O O O O O Hf O O O O Hf Hf Hf O Hf O O Hf O O O Hf O Hf O O O Hf Hf O O Hf O Hf O O O Hf O Hf O O Ba Ba O O V O O O O V O V Ba O O O V O O Ba O", "tags": "0010101011011011001010000001111001010101011010001010001011110011101010112121222212122121111211212112121222112222121121221121221221221121111212111111111111111111111111", "positions_angstrom": [[5.346, 7.885, 5.591], [6.791, 5.822, 5.992], [7.863, 9.723, 10.356], [0.037, 2.566, 6.807], [5.232, 9.697, 11.241], [3.437, 4.273, 8.226], [8.737, 5.608, 12.227], [1.665, 0.792, 5.839], [3.469, 9.56, 10.862], [7.543, 1.683, 10.466], [1.586, 2.216, 6.601], [7.33, 4.783, 10.136], [2.151, 10.349, 9.901], [2.336, 8.826, 7.337], [8.226, 0.542, 9.512], [1.664, 3.359, 9.99], [7.77, 0.373, 6.44], [4.191, 5.452, 5.967], [4.865, 3.794, 14.661], [1.474, 7.513, 7.814], [6.022, 6.255, 15.054], [8.383, 5.905, 6.261], [7.542, 0.557, 8.035], [5.347, 9.317, 7.787], [9.937, 8.491, 6.051], [5.214, 8.133, 8.902], [2.143, 9.734, 5.976], [0.353, 3.987, 12.142], [2.752, 2.791, 12.306], [3.854, 8.495, 9.647], [0.62, 0.114, 10.363], [5.153, 6.782, 7.987], [8.458, 3.424, 8.126], [7.757, 9.062, 15.136], [2.932, 2.97, 9.041], [5.426, 2.068, 12.191], [5.375, 6.476, 6.39], [8.382, 3.722, 15.997], [8.534, 5.994, 7.886], [2.515, 8.459, 11.717], [9.028, 3.075, 6.628], [7.512, 0.7, 13.036], [9.863, 5.013, 9.911], [8.937, 9.77, 6.141], [0.598, 6.612, 11.724], [9.098, 7.178, 5.514], [3.725, 9.862, 5.535], [1.899, 6.135, 7.034], [9.873, 0.607, 9.406], [8.52, 4.809, 8.997], [6.642, 8.925, 11.06], [2.922, 4.879, 6.795], [5.168, 9.394, 6.159], [10.449, 7.977, 7.506], [6.236, 7.403, 19.361], [0.84, 8.941, 5.272], [6.377, 7.757, 9.966], [0.653, 1.36, 11.516], [0.164, 9.137, 10.915], [1.322, 2.874, 11.488], [6.382, 10.398, 5.726], [2.355, 1.893, 7.987], [1.218, 7.874, 10.906], [4.029, 2.295, 10.03], [7.032, 1.87, 12.002], [8.192, 1.866, 5.932], [3.945, 1.867, 11.61], [2.261, 3.598, 6.003], [1.504, 7.293, 9.417], [8.988, 4.465, 5.777], [10.167, 5.321, 11.48], [7.402, 4.773, 11.77], [4.014, 2.419, 24.303], [1.548, 0.741, 21.138], [2.725, 4.172, 24.673], [5.559, 0.26, 19.321], [1.348, 4.171, 23.203], [0.226, 9.422, 22.906], [8.006, 5.915, 22.712], [8.0, 9.416, 22.712], [2.417, 9.393, 18.596], [4.011, 9.419, 24.304], [10.014, 9.189, 19.675], [5.479, 5.92, 22.905], [5.165, 7.67, 24.724], [4.051, 4.366, 20.508], [2.752, 9.42, 22.72], [4.567, 2.566, 16.313], [4.788, 3.987, 17.559], [5.712, 4.447, 19.261], [6.365, 1.74, 16.007], [7.97, 7.668, 24.664], [7.447, 2.844, 18.418], [7.658, 3.303, 12.41], [1.348, 7.672, 23.205], [7.775, 10.312, 18.766], [2.72, 0.67, 24.675], [2.451, 9.338, 20.644], [4.975, 6.344, 19.531], [4.016, 5.919, 24.301], [9.431, 3.551, 20.076], [6.599, 4.171, 23.198], [9.318, 1.087, 20.836], [10.411, 7.672, 24.728], [5.166, 4.17, 24.726], [2.722, 7.672, 24.676], [3.455, 7.417, 16.523], [4.006, 0.315, 20.514], [9.259, 9.419, 24.296], [2.756, 5.923, 22.72], [0.228, 2.422, 22.907], [5.475, 9.422, 22.908], [2.736, 1.75, 15.983], [9.261, 2.421, 24.296], [7.781, 2.472, 20.494], [2.203, 0.776, 17.679], [5.162, 0.671, 24.727], [3.481, 2.444, 20.712], [7.969, 0.672, 24.661], [10.409, 0.671, 24.725], [1.516, 7.889, 17.458], [6.788, 0.594, 21.046], [7.972, 4.173, 24.674], [1.389, 7.604, 21.143], [6.592, 0.672, 23.195], [8.003, 2.429, 22.713], [8.434, 9.762, 20.646], [0.231, 5.923, 22.912], [10.413, 4.169, 24.727], [5.404, 2.347, 19.798], [1.346, 0.671, 23.203], [9.26, 5.919, 24.299], [9.726, 9.516, 13.461], [7.243, 8.44, 12.505], [6.595, 7.671, 23.195], [1.519, 3.844, 21.075], [3.048, 6.257, 20.505], [9.994, 7.95, 17.423], [5.667, 8.754, 18.625], [2.754, 2.418, 22.721], [9.676, 10.019, 17.798], [5.476, 2.422, 22.907], [0.442, 2.254, 20.218], [1.902, 6.506, 18.828], [4.448, 0.782, 17.668], [8.502, 6.389, 15.998], [9.526, 6.126, 20.314], [0.301, 1.103, 18.482], [2.375, 2.292, 19.083], [2.877, 7.386, 14.926], [3.572, 6.086, 13.892], [1.234, 7.333, 15.329], [7.185, 6.28, 18.583], [7.096, 7.942, 20.691], [8.114, 9.59, 13.572], [0.993, 9.955, 16.616], [7.853, 2.36, 16.752], [5.406, 9.287, 16.07], [8.936, 1.061, 16.557], [3.872, 8.012, 20.812], [3.348, 8.902, 14.41], [5.153, 5.334, 14.013], [3.355, 0.398, 11.94], [6.869, 4.194, 21.001], [1.482, 0.194, 14.006], [6.032, 5.329, 12.454]]}, "structure_after_r2SCAN": {"cell_angstrom": [10.5, 10.5, 30.0], "elements": "O O O O O O O O Si O Si O O O Si O Si O O Si O Si O O Si Si Si O O O Si O O O Si O Si O O O Si O O O O O O O O Si Si Si Si O Si O O O O Si O O Si O Si O Si O O O Si Si Hf O O Hf Hf O O O O Hf O O O O O Hf O Hf O O O O Hf O O Hf O Hf O Hf O O O O O O Hf O O O O Hf Hf Hf O Hf O O Hf O O O Hf O Hf O O O Hf Hf O O Hf O Hf O O O Hf O Hf O O Ba Ba O O V O O O O V O V Ba O O O V O O Ba O", "tags": "0010101011011011001010000001111001010101011010001010001011110011101010112121222212122121111211212112121222112222121121221121221221221121111212111111111111111111111111", "positions_angstrom": [[5.346, 7.885, 5.591], [6.791, 5.822, 5.992], [7.857, 9.804, 10.371], [0.037, 2.566, 6.807], [5.22, 9.76, 11.21], [3.437, 4.273, 8.226], [8.744, 5.699, 12.18], [1.665, 0.792, 5.839], [3.472, 9.594, 10.848], [7.565, 1.771, 10.441], [1.586, 2.216, 6.601], [7.313, 4.843, 10.096], [2.166, 10.389, 9.887], [2.336, 8.826, 7.337], [8.234, 0.602, 9.503], [1.669, 3.404, 9.968], [7.77, 0.373, 6.44], [4.191, 5.452, 5.967], [4.946, 4.074, 14.521], [1.474, 7.513, 7.814], [6.089, 6.534, 14.948], [8.383, 5.905, 6.261], [7.542, 0.557, 8.035], [5.347, 9.317, 7.787], [9.937, 8.491, 6.051], [5.214, 8.133, 8.902], [2.143, 9.734, 5.976], [0.356, 4.036, 12.133], [2.745, 2.831, 12.283], [3.861, 8.506, 9.651], [0.628, 0.154, 10.331], [5.153, 6.782, 7.987], [8.458, 3.424, 8.126], [7.842, 9.3, 15.101], [2.932, 2.97, 9.041], [5.423, 2.106, 12.175], [5.375, 6.476, 6.39], [8.51, 4.045, 15.781], [8.534, 5.994, 7.886], [2.518, 8.492, 11.701], [9.028, 3.075, 6.628], [7.57, 0.852, 13.005], [9.864, 5.011, 9.903], [8.937, 9.77, 6.141], [0.606, 6.652, 11.712], [9.098, 7.178, 5.514], [3.725, 9.862, 5.535], [1.899, 6.135, 7.034], [9.877, 0.648, 9.377], [8.52, 4.809, 8.997], [6.634, 8.995, 11.048], [2.922, 4.879, 6.795], [5.168, 9.394, 6.159], [10.449, 7.977, 7.506], [6.423, 7.804, 19.199], [0.84, 8.941, 5.272], [6.39, 7.809, 9.972], [0.646, 1.419, 11.466], [0.173, 9.171, 10.858], [1.318, 2.93, 11.459], [6.382, 10.398, 5.726], [2.355, 1.893, 7.987], [1.226, 7.909, 10.888], [4.034, 2.308, 10.019], [7.034, 1.992, 11.965], [8.192, 1.866, 5.932], [3.943, 1.901, 11.598], [2.261, 3.598, 6.003], [1.518, 7.3, 9.413], [8.988, 4.465, 5.777], [10.173, 5.369, 11.46], [7.393, 4.902, 11.722], [4.245, 2.845, 24.142], [1.783, 1.172, 20.97], [2.956, 4.598, 24.512], [5.768, 0.673, 19.155], [1.579, 4.597, 23.042], [0.457, 9.847, 22.745], [8.237, 6.34, 22.551], [8.231, 9.842, 22.55], [2.612, 9.737, 18.44], [4.241, 9.845, 24.142], [10.189, 9.58, 19.527], [5.71, 6.346, 22.744], [5.395, 8.095, 24.563], [4.243, 4.762, 20.327], [2.983, 9.845, 22.559], [4.699, 2.898, 16.198], [4.965, 4.354, 17.394], [5.894, 4.846, 19.085], [6.499, 2.081, 15.862], [8.201, 8.094, 24.503], [7.643, 3.194, 18.23], [7.602, 3.438, 12.385], [1.578, 8.098, 23.043], [7.956, 10.734, 18.632], [2.95, 1.095, 24.513], [2.685, 9.744, 20.49], [5.164, 6.742, 19.37], [4.247, 6.345, 24.14], [9.636, 3.955, 19.851], [6.83, 4.596, 23.037], [9.532, 1.498, 20.689], [10.642, 8.098, 24.567], [5.397, 4.596, 24.564], [2.953, 8.098, 24.515], [3.548, 7.736, 16.364], [4.222, 0.71, 20.353], [9.49, 9.845, 24.134], [2.987, 6.349, 22.558], [0.459, 2.847, 22.746], [5.706, 9.847, 22.747], [2.867, 2.069, 15.843], [9.492, 2.846, 24.135], [8.003, 2.892, 20.323], [2.364, 1.128, 17.546], [5.393, 1.096, 24.566], [3.664, 2.839, 20.54], [8.2, 1.098, 24.499], [10.64, 1.096, 24.563], [1.661, 8.234, 17.333], [6.989, 1.018, 20.886], [8.203, 4.598, 24.512], [1.607, 8.027, 20.981], [6.823, 1.097, 23.034], [8.234, 2.854, 22.551], [8.628, 10.179, 20.5], [0.462, 6.348, 22.75], [10.644, 4.594, 24.565], [5.585, 2.746, 19.608], [1.576, 1.097, 23.041], [9.491, 6.344, 24.137], [9.772, 9.628, 13.356], [7.228, 8.577, 12.519], [6.826, 8.097, 23.033], [1.73, 4.243, 20.903], [3.253, 6.65, 20.353], [10.135, 8.301, 17.306], [5.868, 9.144, 18.441], [2.985, 2.843, 22.56], [9.824, 10.377, 17.651], [5.707, 2.847, 22.746], [0.641, 2.656, 20.033], [2.06, 6.857, 18.697], [4.602, 1.138, 17.518], [8.622, 6.69, 15.906], [9.755, 6.546, 20.146], [0.463, 1.472, 18.316], [2.562, 2.678, 18.904], [2.932, 7.694, 14.775], [3.621, 6.371, 13.776], [1.298, 7.634, 15.213], [7.368, 6.672, 18.419], [7.292, 8.351, 20.518], [8.167, 9.744, 13.51], [1.151, 10.279, 16.498], [8.003, 2.694, 16.565], [5.439, 9.611, 15.905], [9.102, 1.4, 16.364], [4.091, 8.409, 20.653], [3.39, 9.217, 14.269], [5.204, 5.628, 13.909], [3.348, 0.439, 11.927], [7.073, 4.597, 20.823], [1.471, 0.489, 13.981], [6.053, 5.563, 12.348]]}, "run_times": ["melt and quench of 2 cells with the learned potential PET-MAD, 64 runs (166 atoms): 2,913 to 5,235 s each on 4 vCPUs (AMD EPYC, Intel Xeon).", "r²SCAN relaxation, 128 runs (166 atoms): 122 to 1,188 s each on 16 vCPUs (AMD EPYC, Intel Xeon).", "HSE06 single point, 4 runs (166 atoms): 581 to 1,053 s each on 16 vCPUs (AMD EPYC)."]}